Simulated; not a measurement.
{"formula": "Tm2Ru3Ge5", "space_group": "Ibam", "property": "plasma frequency and Fermi velocity", "method": {"name": "r²SCAN", "program": "Our DFT code and BoltzTraP2 26.3.1", "known_error": "In our tests on 28 metals, its plasma frequencies missed the measured ones by 13% in the median and were mostly too high, most of all in the magnets Fe and FeSn, at 1.7 and 2.6 times the measured."}, "notes": ["BoltzTraP2 interpolated the bands from 13200 irreducible k-points. The sums over the Fermi surface are at 300 K, without spin–orbit coupling. The plasma frequency is Drude's, unscreened. All electrons are taken to have one mean free path λ, which isn't calculated. Correlations that make electrons heavier are left out.", "The remaining notes are on the crystal's structure and ground state.", "Tm is calculated as trivalent, with its 4f electrons held in the core, so their moment and levels are left out. Its PAW file is pslibrary's, regenerated with an added f projector that was set by agreement with VASP."], "caution": "The crystal's structure or ground state is in some doubt; see the notes after the results.", "structure": {"cell": {"a": 9.746, "b": 12.41, "c": 5.691}, "sites": [["Tm", "8j", 0.2306, 0.3588, 0], ["Ru", "4a", 0, 0, 0.25], ["Ru", "8j", 0.0913, 0.6482, 0], ["Ge", "4b", 0.5, 0, 0.25], ["Ge", "8g", 0, 0.2063, 0.25], ["Ge", "8j", 0.1764, 0.0872, 0]], "relaxed_in": "r²SCAN", "starting_structure": "a calculated one from the Materials Project"}, "values": {"plasma_frequency_eV": 1.5, "rms_fermi_velocity_1e5_m_per_s": 3.43, "resistivity_times_mean_free_path_1e-16_ohm_m2": 81.0, "lowest_plasma_frequency_eV": 0.78, "highest_plasma_frequency_eV": 1.99, "resistivity_times_mean_free_path_along_best_axis_1e-16_ohm_m2": 49.4, "resistivity_times_mean_free_path_along_worst_axis_1e-16_ohm_m2": 228}, "ground_state": {"method": "r²SCAN", "program": "our DFT code", "energy_above_hull_meV_per_atom": 0, "magnetic_order_without_4f_moments": "none"}, "notes_on_the_results": {"notes": ["The plasma frequency is 1.99 eV along c, 1.48 along a and 0.78 along b, with a root mean square of 1.50. On their own k-mesh, these sums have 0.13 states per eV and atom at the Fermi level.", "The resistivity times λ is 49.4 × 10⁻¹⁶ Ω m² along c, 80.6 along a and 228 along b, with a harmonic mean of 81.0.", "The remaining notes are on the crystal's structure and ground state.", "Learned potentials relaxed some other structures of this formula and put them higher, and DFT didn't calculate them, so one may still be lower."]}, "run_times": {"this_property": ["Our DFT code, r²SCAN single point with band energies, 31 runs (20 atoms, 144 k-points): from 12 s (bands at 51 k-points) to 3.1 min (bands at 1,024 k-points) on 16 vCPUs (AMD EPYC), summing to 66 min.", "BoltzTraP2, band interpolation and Boltzmann transport, 5 runs (20 atoms, 7 bands): from 2 s (120 irreducible k-points) to 17 s (1,926 irreducible k-points) on 4 vCPUs (AMD EPYC), summing to 30 s.", "BoltzTraP2, band interpolation and Boltzmann transport, 2 runs (20 atoms, 7 bands): 2.1 min (6,141 irreducible k-points) and 11 min (13,200 irreducible k-points) on 32 vCPUs.", "Together these used 25 vCPU-hours."]}}